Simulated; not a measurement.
{"formula": "Ba3Ir2Zn7", "space_group": "I4/mmm", "property": "Mössbauer parameters", "of": {"nucleus": "193Ir"}, "method": {"name": "r²SCAN", "program": "dft", "known_error": "These runs use's own PAW data, which differ from the ground state's."}, "notes": ["Spin–orbit coupling is left out, which can move the gradients at and beside Ir. In our tests it moved some heavy elements' by next to nothing, and Bi's in Bi₂Se₃ by over half."], "structure": {"cell": {"a": 4.889, "c": 26.445}, "sites": [["Ba", "2a", 0, 0, 0], ["Ba", "4e", 0, 0, 0.1817], ["Ir", "4e", 0, 0, 0.4084], ["Zn", "2b", 0, 0, 0.5], ["Zn", "4e", 0, 0, 0.318], ["Zn", "8g", 0, 0.5, 0.0909]], "relaxed_in": "r²SCAN", "starting_structure": "a calculated one from the Alexandria database"}, "values": {"sites": {"Ir": {"isomer_shift_mm_per_s": 0.5, "quadrupole_splitting_mm_per_s": 2.25, "Vzz_1e21_V_per_m2": 14.6, "asymmetry": 0, "Vzz_axis": "along c (towards a neighbouring Zn)"}}}, "ground_state": {"method": "r²SCAN", "program": "dft", "energy_above_hull_meV_per_atom": 47, "magnetic_order": "none"}, "notes_on_the_results": {"notes": ["The parameters are for atoms at rest. Velocities are for the γ ray of 73 keV. The splitting has the sign of eQVzz, for the ground level's tabulated quadrupole moment Q of +751 mb (Stone, IAEA, INDC(NDS)-0833, 2021).", "By Löwdin's projections in the DFT code, Ir's d orbitals hold 8.58 electrons, and dxy + dx²−y² − (dxz + dyz)/2 − dz² is 0.00, with z along the axis of Vzz. These counts move charge from anions to cations, so they compare only between sites with like neighbours, and to about 0.03 electron. A positive imbalance makes Vzz more positive, but uneven p orbitals, which aren't counted, often outweigh it.", "The isomer shift is against Ir metal, from the density at the nucleus by a straight line that is fitted to the measured shifts of 7 sites. So few sites make the known error itself unsure, and five of them are complex ions, which we calculated in salts of our own choice."]}, "run_times": {"this_property": ["r²SCAN single point with electric field gradients (12 atoms, 675 k-points): 71 s on 4 vCPUs (Intel Xeon).", "r²SCAN single point with electric field gradients on a coarser k-mesh as a check (12 atoms, 288 k-points): 18 s on 4 vCPUs (Intel Xeon).", "r²SCAN single point (12 atoms, 288 k-points): 60 s on 4 vCPUs (AMD EPYC).", "Together these used 9.9 vCPU-minutes."]}}